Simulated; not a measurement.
{"formula": "Ni2CuZn", "space_group": "I4/mmm", "property": "relaxed structure and formation energy", "method": {"name": "r²SCAN", "program": "dft", "known_error": "On alloys and other crystals with few anions or none in our tests, it missed measured formation enthalpies by 0.05 eV per atom and volumes by 1.5% on average. Its competing phases and elements may have used any of our builds. Put on one zero, their energies agreed within 0.13 meV per atom in nine of ten, but about one magnetic run in fifty ended in another state."}, "notes": ["A learned potential took the relaxation's first steps, and DFT finished it. No distortion of lower symmetry was looked for, except any that an order of spins or orbitals brings, so the crystal may be unstable against one.", "The hull is built from a list of measured and predicted phases of these elements, in the same method. Most of those were relaxed by a learned potential and then loosely by DFT, which in a few left the potential's cell as it was.", "In our tests the cohesive energies of 22 transition metals missed by 0.4 eV per atom on average, and a compound carries its elements' errors in proportion.", "The states at the Fermi level are averaged over about 0.1 eV.", "The formation energy is relative to ferromagnetic fcc Ni, fcc Cu and hcp Zn."], "caution": "Some of these results are doubtful; see the notes after them.", "structure": {"cell": {"a": 3.662, "c": 6.685}, "sites": [["Ni", "4d", 0, 0.5, 0.25], ["Cu", "2a", 0, 0, 0], ["Zn", "2b", 0, 0, 0.5]], "relaxed_in": "r²SCAN", "before_relaxation": {"source": "a calculated one from the Alexandria database", "space_group": "I4/mmm", "cell": {"a": 3.712, "c": 6.792}, "sites": [["Ni", "4d", 0, 0.5, 0.25], ["Cu", "2a", 0, 0, 0], ["Zn", "2b", 0, 0, 0.5]]}}, "values": {"formation_energy_eV_per_atom": -0.1, "energy_above_hull_meV_per_atom": 27, "cohesive_energy_eV_per_atom": 3.77, "band_gap_eV": 0.0, "states_at_fermi_level_per_eV_per_atom": 0.54, "unenhanced_sommerfeld_coefficient_mJ_per_K2_per_mol_of_atoms": 1.28, "density_g_per_cm3": 9.12, "volume_Å3_per_atom": 11.21, "magnetic_order": "none", "dimensions_of_bonding": 3, "is_polar": false, "nearest_neighbours_Å": {"Ni–Cu": 2.48, "Ni–Zn": 2.48}, "neighbours": {"Ni": "4 Cu at 2.48 Å, 4 Zn at 2.48 Å and 4 Ni at 2.59 Å [cuboctahedron]", "Cu": "8 Ni at 2.48 Å and 4 Zn at 2.59 Å [cuboctahedron]", "Zn": "8 Ni at 2.48 Å and 4 Cu at 2.59 Å [cuboctahedron]"}, "shortest_distances_of_other_pairs_Å": {"Cu–Cu": 3.66, "Zn–Zn": 3.66}, "lowest_mixture_of_other_formulas": [{"formula": "NiZn", "space_group": "P4/mmm", "share_of_atoms": 0.5, "formation_energy_eV_per_atom": -0.254, "structure_is_from": "the Materials Project"}, {"formula": "Cu", "share_of_atoms": 0.25}, {"formula": "Ni", "share_of_atoms": 0.25}], "energy_above_that_mixture_meV_per_atom": 27}, "notes_on_the_results": {"notes": ["Another structure of this formula, one from the Materials Project in space group Fm-3m, lies 4 meV per atom below the crystal, which counts as a tie, and has nearly the same volume.", "No lower state came from starting with parallel or opposed spins. The first, coarse run had moments, which died in the relaxation."]}, "run_times": {"relaxation_and_ground_state": ["The learned potential PET-OMat, first guess at the structure, which DFT may not use (4 atoms): 8 s on 4 vCPUs (Intel Xeon).", "r²SCAN single point, 11 runs: from 6 s (4 atoms, 200 k-points, spin-polarised) to 17 s (8 atoms, 432 k-points, spin-polarised, light settings) on 4 vCPUs (AMD EPYC), summing to 1.9 min.", "r²SCAN relaxation, 2 runs (4 atoms, 800 k-points, spin-polarised, 7 steps): 18 to 21 s each on 4 vCPUs (AMD EPYC).", "r²SCAN relaxation (4 atoms, 4,800 k-points, 6 steps): 13 s on 16 vCPUs (AMD EPYC).", "r²SCAN single point with band energies (4 atoms, 972 k-points, bands at 392 k-points): 14 s on 4 vCPUs (AMD EPYC).", "Together these used 15 vCPU-minutes."]}}